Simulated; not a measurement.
{"formula": "Rb6SrBr8", "space_group": "R-3", "property": "spin–orbit splittings at the band edges", "method": {"name": "r²SCAN with spin–orbit coupling", "program": "dft", "known_error": "In our tests on 11 semiconductors with no atom heavier than tellurium, r²SCAN's split-off energies were typically 5% under the measured ones (in Carrier and Wei, arXiv:cond-mat/0403409), while its gaps are usually too narrow, and its spin splittings have had only one test against measurement (Sakano et al., arXiv:1205.3005)."}, "notes": ["The bands, and so the gap, were made self-consistent with spin–orbit coupling, with no atom moved.", "The crystal has an inversion, which with time reversal keeps every level twofold, so no band's spins are split.", "The remaining notes are on the crystal's structure and ground state.", "The gap of a halide in r²SCAN+rVV10 is typically 25 to 35% too narrow, by our tests."], "values": {"r²SCAN_gap_without_the_coupling_eV": 4.83, "r²SCAN_gap_with_the_coupling_eV": 4.68, "valence_top_at": "Γ", "conduction_bottom_at": "Γ", "valence_spin_splitting_meV": 0, "valence_spin_splitting_coefficient_α_eV_Å": 0, "conduction_spin_splitting_meV": 0, "conduction_spin_splitting_coefficient_α_eV_Å": 0}, "structure": {"cell": {"a": 9.983, "c": 20}, "sites": [["Rb", "18f", 0.0155, 0.4056, 0.9201], ["Sr", "3a", 0, 0, 0], ["Br", "6c", 0, 0, 0.3415], ["Br", "18f", 0.0083, 0.2548, 0.0855]], "relaxed_in": "r²SCAN+rVV10", "starting_structure": "a calculated one from the Alexandria database"}, "ground_state": {"method": "r²SCAN+rVV10", "program": "dft", "energy_above_hull_meV_per_atom": 26, "magnetic_order": "none"}, "notes_on_the_results": {"notes": ["Without the coupling, neither edge is a threefold level that lies clear of the other bands, so no split-off energy is given."]}, "run_times": {"this_property": ["r²SCAN single point, 2 runs (15 atoms): 10 s (3×3×3 k-mesh) and 21 s (81 k-points) on 4 vCPUs (Intel Xeon).", "r²SCAN single point with band energies (15 atoms, 3×3×3 k-mesh, bands at 44 k-points): 8 s on 16 vCPUs (Intel Xeon).", "r²SCAN single point with band energies (15 atoms, 3×3×3 k-mesh, bands at 18 k-points): 19 s on 4 vCPUs (Intel Xeon).", "r²SCAN+SOC single point with band energies (15 atoms, 3×3×3 k-mesh, with a search for the band edges over many further k-points): 13 s on 16 vCPUs (Intel Xeon).", "Together these used 8.9 vCPU-minutes."]}}